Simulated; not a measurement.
{"formula": "YHf2F11", "space_group": "Ibam", "property": "elastic stiffness", "method": {"name": "r²SCAN, from the stresses under small strains with the atoms relaxed, at 0 K", "program": "dft", "known_error": "In our tests of r²SCAN on semiconductors and insulators without moments, the bulk modulus was typically 6% from the measured one (167 crystals), and the shear modulus 4%, mostly too high (57)."}, "notes": ["The values leave out spin–orbit coupling.", "The remaining notes are on the crystal's structure and ground state.", "The gap of a halide in r²SCAN is typically 25 to 35% too narrow, by our tests."], "caution": "Some of these results are doubtful; see the notes after them.", "values": {"bulk_modulus_GPa": null, "shear_modulus_GPa": null, "young_modulus_GPa": null, "poisson_ratio": null, "elastically_stable": null, "elastic_constants_GPa": null, "density_g_per_cm3": 5.41}, "structure": {"cell": {"a": 7.698, "b": 9.872, "c": 10.589}, "sites": [["Y", "4a", 0, 0, 0.25], ["Hf", "8j", 0.1365, 0.3186, 0], ["F", "4d", 0.5, 0, 0], ["F", "8j", 0.129, 0.7176, 0], ["F", "16k", 0.1011, 0.1814, 0.1399], ["F", "16k", 0.2297, 0.0751, 0.3675]], "relaxed_in": "r²SCAN", "starting_structure": "a calculated one from the Alexandria database"}, "ground_state": {"method": "r²SCAN", "program": "dft", "energy_above_hull_meV_per_atom": 7, "magnetic_order": "none"}, "notes_on_the_results": {"notes": ["A strain of about 1% moves atoms by up to 0.21 Å, too far for the stresses to be taken as linear in it, so there are no reliable elastic constants. The crystal is very soft along that motion, or unstable. Atoms of the site F3, counting that element's sites in the structure's order, move furthest, one of them roughly along [011], under the strain ε₁ = −1%, ε₄ = −1.5% (x along a and y in the plane of a and b).", "A linear fit to the stresses all the same gives, in GPa, C₁₁ = 206, C₁₂ = 66.1, C₁₃ = 39.6, C₂₂ = 193, C₂₃ = 72.7, C₃₃ = 120, C₄₄ = 45.4, C₅₅ = 57.1, C₆₆ = 75.5 (atoms relaxed under strains of about 1%, x along a and y in the plane of a and b). Hill's mean of those gives a bulk modulus of 93.7 GPa and a shear modulus of 56.1 GPa. These numbers may be far off, and don't count as results."]}, "run_times": {"this_property": ["r²SCAN relaxation in a fixed cell for the elastic constants, 6 runs (28 atoms, 45 k-points): from 21 s to 32 s (both of those: 5 steps) on 16 vCPUs (Intel Xeon), summing to 2.6 min."]}}